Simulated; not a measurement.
{"formula": "Mg2ZnSeS2", "space_group": "Cmc2_1", "property": "point defect", "of": {"defect": "S vacancy"}, "method": {"name": "r²SCAN supercell at one k-point, searched from several starting structures in PBEsol, corrected for its size, and set against HSE06's band edges", "program": "VASP 6.6.1, with our DFT code for the band edges and the permittivity, and pydefect 0.10.1 for the correction", "known_error": "Seven anion vacancies' levels were 0.6 eV from measured ones on average; formation energies were 0.5 eV off for Schottky and Frenkel pairs, nearly all in halides, and a like calculation of neutral oxygen vacancies was 0.8 eV off."}, "notes": ["Charges from +2 to −2 were calculated, in a supercell of 48 atoms whose images lie 9.6 Å apart. There, at one mean-value k-point, away from Γ, VASP relaxed 15 defect structures with PBEsol, and then, with r²SCAN, the best at each charge that the defect held. A relaxation stops, often at its first step in the second functional, once it is predicted to gain under 4 meV more in the first or 8 meV in the second, and that gain is counted. One that runs out of steps may have up to 50 meV left. The size correction (after Kumagai and Oba) uses a static permittivity of 7.0 to 7.6 by axis.", "The remaining notes are on the crystal's structure and ground state.", "The gap in r²SCAN is typically 20 to 30% too narrow, by our tests."], "caution": "Some of these results are doubtful; see the notes after them.", "values": {"host_band_gap_eV": 3.81, "stable_charges": [2, 0, -1], "transition_levels": [{"charges": "+2/0", "above_valence_band_eV": 1.9, "below_conduction_band_eV": 1.91}, {"charges": "0/-1", "above_valence_band_eV": 3.7, "below_conduction_band_eV": 0.11}], "formation_energy_with_fermi_level_at_valence_band_top_eV": {"+2": -1.48, "+1": 0.62, "0": 2.32, "-1": 6.01, "-2": 10.2}, "formation_energy_with_fermi_level_in_mid_gap_eV": 2.32, "growth_for_these_energies": {"favours_the_defect": "most", "chemical_potentials_from_elements_at_0_K_eV": {"S": -2.11}, "in_equilibrium_with": ["the phases into which the crystal would decompose, in its place", "elemental Zn", "solid MgS from the Materials Project", "solid ZnSe from the Materials Project", "solid MgSe from the Materials Project"]}, "opposite_growth": {"chemical_potentials_from_elements_at_0_K_eV": {"S": -0.26}, "in_equilibrium_with": ["the phases into which the crystal would decompose, in its place", "elemental Se", "solid ZnSe from the Materials Project", "solid ZnS from the Materials Project"], "adds_to_formation_energy_eV": 1.85}, "unpaired_electrons": {"+2": 0, "0": 0, "-1": 1}, "capture_of_a_carrier": {"charge_before": 1, "captures": "hole", "zero_phonon_line_eV": 2.09, "relaxation_energy_eV": 1.2, "mean_phonon_energy_meV": 23, "huang_rhys_factor": 53.1, "classical_barrier_to_nonradiative_capture_eV": 0.17, "emission_peak_if_radiative_eV": 0.9, "emission_width_at_300_K_eV": 0.6}}, "structure": {"cell": {"a": 11.991, "b": 6.971, "c": 6.532}, "sites": [["Mg", "8b", 0.1706, 0.1625, 0], ["Zn", "4a", 0, 0.3251, 0.4845], ["Se", "4a", 0, 0.3421, 0.8607], ["S", "8b", 0.163, 0.1692, 0.3759]], "relaxed_in": "r²SCAN", "starting_structure": "a calculated one from the Alexandria database"}, "ground_state": {"method": "r²SCAN", "program": "our DFT code", "energy_above_hull_meV_per_atom": 36, "magnetic_order": "none"}, "notes_on_the_results": {"notes": ["Aligned by the mean electrostatic potential, HSE06's valence-band top lies 0.40 eV below r²SCAN's, and its conduction-band bottom 0.04 eV above r²SCAN's, whose gap is 3.37 eV with the supercell's settings. Unless it is said below, a deep level stays put while those edges move, so its depth changes by that edge's shift.", "The level (+2/0) takes more than one electron at once (negative U), and there the charge +1 lies 0.20 eV higher.", "At a charge of +2, one Mg atom nearby moves 1.1 Å away from the site, and then has 3 S at 2.38 to 2.81 Å and 1 Se at 2.48 Å, while 2 other Mg atoms move 0.6 Å away from the site. At a charge of 0, its nearest Zn (at first 2.35 Å away) moves about 0.55 Å inwards, and its 3 nearest Mg (at first 2.45 Å away) move about 0.15 Å inwards. At a charge of −1, with one unpaired electron and 51% of the atoms' spin on one Zn and two Mg, its nearest Zn (at first 2.35 Å away) moves about 0.6 Å inwards, and its 3 nearest Mg (at first 2.45 Å away) move about 0.3 Å inwards.", "At a charge of −2 it or the atoms near it can rearrange, but the best such structure that was found misses being stable by 0.38 eV where it comes nearest: one Zn atom nearby moves 1.3 Å, and then has 2 Mg at 2.56 to 3.12 Å and 2 Se at 2.60 Å.", "These energies put the crystal 36 meV per atom above its competing phases of other formulas, so it is taken as level with them, which narrows the chemical potentials' range or fixes them.", "At a charge of +1 the defect can capture a hole from the valence-band top, which frees 2.09 eV. The atoms then move, by 5.8 amu^½ Å in mass-weighted distance, and give 1.20 eV to phonons, so the emission peaks at 0.90 eV. Of that relaxation, 0.20 eV is the correction for the cell's size, mostly for the ions' polarisation beyond it. The motion and its forces are only those within the cell. By the forces that set off that motion, the phonons' mean energy is 23 meV, and so the Huang–Rhys factor is 53. That makes the band 0.39 eV wide at half its height in the cold, and 0.60 eV at 300 K. The two states' parabolas cross 0.17 eV up, which is the classical barrier to capture without light. Any error in HSE06's gap passes into these energies. This capture is at the level (+2/+1), 2.09 eV above the valence-band top and 1.72 eV below the conduction-band bottom. That isn't among the levels above, since the state at a charge of +1 misses being stable by 0.20 eV where it comes nearest. In that state, with one unpaired electron and 52% of the atoms' spin on one Zn, two Mg and one Se, one Mg atom nearby moves 1.0 Å away from the site, and then has 3 S at 2.39 to 2.85 Å and 1 Se at 2.50 Å. Stiff modes rule the phonons' mean energy, so the Huang–Rhys factor is a lower bound. The hole is taken from its band's edge, though by this method it first traps itself in this crystal, by 0.20 eV, which would lower the zero-phonon line by as much. In our tests in GaN, this method's emission peaks were 0.15 to 0.9 eV too low.", "With the Fermi level less than 0.74 eV above the valence-band top its energy is below zero, so it would form until it had pushed the Fermi level back.", "The level (0/−1) lies so near the conduction-band bottom that the charge −1 may not be stable. Only the nearest neighbours are listed, so longer bonds may be left out. HSE06 often makes so wide a gap too narrow, by a few tenths of an eV or, in the widest, by over 2 eV, so levels may lie further from one edge or both than is given, and one just inside the true gap may be missed. The edges' error also passes into the formation energies of charged states, and of those with a shallow or localised carrier."]}, "run_times": {"this_property": ["Our DFT code, r²SCAN single point (12 atoms, 36 k-points): 14 s on 4 vCPUs (Intel Xeon Platinum 8259CL).", "Our DFT code, HSE06 single point (12 atoms, 3×3×3 k-mesh): 29 s on 16 vCPUs (AMD EPYC).", "Our DFT code, r²SCAN single point with band energies (12 atoms, 105 k-points, bands at 4 k-points): 11 s on 4 vCPUs (Intel Xeon 6975P-C).", "Our DFT code, r²SCAN DFPT Γ-point phonons, permittivity and Born charges with their ground state (12 atoms, 36 k-points, further k-points of its own for the field's response): 39 s on 16 vCPUs (AMD EPYC).", "pydefect, finite-size charge corrections, 16 runs: 2 to 3 s each on 4 vCPUs (AMD EPYC), summing to 34 s.", "Its runs, timed or not, include those on the perfect crystal, and any on an element, but not those behind its hull of competing phases."]}}